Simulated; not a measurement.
{"material": "A free film of zinc blende (F-43m) AlN with (110) faces, 10 layers of cations thick, in a 2×2 cell, at its crystal's own lattice, with 3 × (H2O taken up) on each face of the cell", "series": ["A free film of a compound in the phase zinc blende (F-43m) with (110) faces, 10 layers of cations thick, in a 2×2 cell, at its crystal's own lattice, with 3 × (H2O taken up) on each face of the cell. What changes is the compound.", "A free film of zinc blende (F-43m) AlN with (110) faces, 10 layers of cations thick, in a 2×2 cell, at its crystal's own lattice, with n × (H2O taken up) on each face of the cell. What changes is the number n.", "A free film of zinc blende (F-43m) AlN with (110) faces, 10 layers of cations thick, in a 2×2 cell, at its crystal's own lattice, with both faces ended alike. What changes is the ending."], "method": "Plane-wave PAW DFT in VASP 6.6.1, with static nuclei and a 600 eV cutoff, on a neutral periodic film of Al40N40H12O6 with 14 Å of vacuum and a dipole correction. It was cut from the crystal's r²SCAN+rVV10 structure (indexed on a cell of 4.362, 4.362 and 4.362 Å at 90.0°, 90.0° and 90.0°), with a face of 6.169 × 8.725 Å at 90.0°. Energies are on a 2×1 k-mesh that is shifted off Γ. Levels are on a 2×2 one with Γ, which can miss a band's edge, and so are HSE06's energies, as differences from r²SCAN+rVV10's. One-shot HSE06 is HSE06's energy and levels on r²SCAN+rVV10's orbitals, without self-consistency. There is no vibrational energy, substrate or electrode. The learned potential PET-MAD, with an electrostatic term of ours, relaxed 971 arrangements of a face on 1 cut of the crystal, with the inside held, and then 48 whole films. It also relaxed 4 starts made from the forms that like films take at another thickness or strain, in a smaller cell or in a like compound. With steps from PET-MAD, r²SCAN+rVV10 relaxed 7 structures, and this is the lowest that keeps the phase. The others ended +0.00, +0.07, +0.09, +0.58, +0.61 and +0.64 eV from it. No larger cell was searched, and no other phase unless this film or a like one fell into it. Its cations were cut only as they can be in the face's smallest cell. Every atom was free, with no symmetry. The other functionals' values are single points on that structure and on its crystal's. By our own marks, a film keeps its phase if at most a twentieth of its middle layers' bonds break, as few are new, and as vectors they lie within 0.35 Å of the crystal's on average. A bond that moves by over 1.2 Å counts as broken.", "known_errors": ["r²SCAN+rVV10's adsorption energies of water, with no vibrations, against 10 heats measured on oxides' powders: 39% off on average (our mark is 25%), and 10 are too large in size; the changes between them are 59% off (mark 50%), and 26 of 33 go the right way. This missed our marks.", "r²SCAN+rVV10's adsorption energies of water and ammonia, with no vibrations, against 6 from thermal desorption off single faces of TiO2 and MgO: 24% off on average (our mark is 25%), and 5 are too large in size; the changes between them are 40% off (mark 50%), and 6 of 6 go the right way. This met our marks.", "r²SCAN+rVV10's surface energies with water, against 7 measured on powders: 62% off on average (our mark is 25%), and 0 are too large in size; the changes between them are 92% off (mark 50%), and 13 of 17 go the right way. This missed our marks.", "The crystals' ionisation energies in HSE06, one-shot or self-consistent, against 9 from photoemission on oxides and GaN: 7% off on average (our mark is 10%), and 3 are too large in size; the changes between them are 71% off (mark 50%), and 24 of 27 go the right way. This missed our marks.", "A search with twice the effort, from another seed, found a lower form, by over 0.02 J/m², in 3 of 34 films with an ending or moved ions that keep their phase. The largest gain was 0.09 J/m², or 8% of their mean surface energy.", "The records give the forms so found, but a film with no such start may have missed as much.", "With hydrogen on the faces, the levels depend on which of several nearly tied arrangements is lowest. In 33 of our first 94 watered films with several forms, those within 0.1 eV of each other differed by over 0.5 eV in the vacuum's step, and by up to 1.9 eV, or 30% of an ionisation energy.", "In PBEsol, Quantum ESPRESSO's energies for each area differ from VASP's by 1.1% on average, in 82 of our bare films.", "On average over the 39 of our bare AlN films that had both, one-shot HSE06 differs from self-consistent HSE06 by 0.2% in the energy for each area, +0.12 eV (+1.9%) in the ionisation energy and +0.01 eV (+0.3%) in the gap."], "thickness_at_the_crystal's_density_nm": 1.54, "r²SCAN+rVV10_phase": "Of the 96 bonds that its middle has as cut, it has broken 0, and it has made 0 new. As vectors they lie 0.02 Å from the crystal's. The coordination there is 4.0. So it keeps its phase.", "energies": {"about": "The film's energy over that of its crystal and the gases, for the area of its two faces, so it's their mean. The cell takes up 6 H2O, as free molecules at 0 K.", "surface_energy_J_per_m2": {"r²SCAN+rVV10": -0.435, "r²SCAN": -0.535, "PBEsol": -0.408, "LDA": -0.579, "one-shot HSE06": -0.397}, "the_compound's_usual_phase": "wurtzite (P6₃mc)", "the_film's_energy_over_that_phase's_crystal_and_the_gases_meV_per_cation": {"r²SCAN+rVV10": -25.5, "r²SCAN": -41.9, "PBEsol": -23.8, "LDA": -51.9, "one-shot HSE06": -15.4}, "its_own_crystal's_part_of_that_meV_per_cation": {"r²SCAN+rVV10": 47.6, "r²SCAN": 48.1, "PBEsol": 44.7, "LDA": 45.3, "one-shot HSE06": 51.4}, "coverage": "5.57 × (H2O taken up) per nm²", "energy_of_the_change_from_the_bare_film_eV": {"for": "each (H2O taken up)", "r²SCAN+rVV10": -3.566, "r²SCAN": -3.453, "PBEsol": -3.211, "LDA": -3.553, "one-shot HSE06": -3.201, "methods_agree_on_the_sign": "yes"}}, "r²SCAN+rVV10_stress": {"about": "The film's stress beyond its crystal's, as the mean of its two faces. It's positive where a face would shrink, and x is along the cell's first axis.", "surface_stress_N_per_m": {"xx": 2.83, "yy": 0.27, "xy": -0.06}}, "levels_eV": {"the_top's_vacuum_over_the_bottom's": {"r²SCAN+rVV10": 0.0, "r²SCAN": 0.0, "PBEsol": 0.0, "LDA": 0.0}, "about_the_edges": "Against the vacuum beside each face. The film's own edges are its last filled and first empty levels, wherever in the film they lie. The crystal's edges are those of the bulk, placed by the mean potential at the middle layers' cations, so they leave out surface states and confinement.", "the_film's_own_edges": {"r²SCAN+rVV10": {"top": {"ionisation_energy": 5.35, "electron_affinity": 2.36}, "bottom": {"ionisation_energy": 5.35, "electron_affinity": 2.36}, "gap": 2.99}, "one-shot HSE06": {"top": {"ionisation_energy": 6.01, "electron_affinity": 2.33}, "bottom": {"ionisation_energy": 6.01, "electron_affinity": 2.32}, "gap": 3.68}}, "the_crystal's_edges": {"r²SCAN+rVV10": {"top": {"ionisation_energy": 6.5, "electron_affinity": 2.62}, "bottom": {"ionisation_energy": 6.5, "electron_affinity": 2.62}, "gap": 3.89}, "one-shot HSE06": {"top": {"ionisation_energy": 7.07, "electron_affinity": 2.61}, "bottom": {"ionisation_energy": 7.07, "electron_affinity": 2.6}, "gap": 4.47}}, "change_in_the_crystal's_ionisation_energy_from_the_bare_film_as_the_faces'_mean": {"r²SCAN+rVV10": 0.07, "one-shot HSE06": 0.07, "methods_agree_on_the_sign": "yes"}}, "r²SCAN+rVV10_structure": {"about": "Coordinations are Hoppe's effective ones, with their weighted bond lengths. An anion's charge is Bader's, with its hydrogens'. A face's anions are those down to 1.2 Å under its outer layer of cations.", "space_group_within_0.05_A": "P1", "its_cut_leaves_two_like_faces": true, "the_crystal": {"coordination": 4.0, "bond_A": 1.889, "bader_charge_e": 2.41, "anions": ["4 N on 4 cations at 1.89 Å, -2.41 e"]}, "layers_of_cations_from_the_top": {"coordination": [3.9, 4.0, 4.0, 4.0, 4.0, 4.0, 4.0, 4.0, 4.0, 3.9], "bond_A": [1.857, 1.865, 1.894, 1.889, 1.889, 1.889, 1.889, 1.894, 1.865, 1.857], "bader_charge_e": [2.43, 2.42, 2.4, 2.41, 2.41, 2.41, 2.41, 2.4, 2.42, 2.43]}, "spacings_between_them_A": [1.584, 1.526, 1.552, 1.538, 1.547, 1.538, 1.552, 1.525, 1.584], "their_changes_from_the_crystal's_percent": [2.7, -1.1, 0.6, -0.3, 0.3, -0.3, 0.6, -1.1, 2.7], "each_face's_anions_and_any_foreign_ones_inside": {"top": ["1 NH on 2 cations at 1.85 Å, -1.54 e", "1 NH on 3 cations at 1.99 Å, -1.61 e", "2 NH2 on 1 cation at 1.80 Å, -0.79 e", "3 O on 3 cations at 1.81 Å, -1.69 e"], "bottom": ["1 NH on 2 cations at 1.85 Å, -1.54 e", "1 NH on 3 cations at 1.99 Å, -1.61 e", "2 NH2 on 1 cation at 1.80 Å, -0.79 e", "3 O on 3 cations at 1.81 Å, -1.69 e"]}, "cell_A": [[6.169, 0.0, 0.0], [0.0, 8.725, 0.0], [0.0, 0.0, 32.6]], "fractional_positions": {"H": "0.8106 0.3106 0.7855; 0.3907 0.3115 0.7833; 0.1368 0.3725 0.7790; 0.6574 0.4395 0.7632; 0.5022 0.9402 0.7626; 0.9965 0.5741 0.7395; 0.7477 0.8241 0.2605; 0.2531 0.1900 0.2375; 0.4091 0.6891 0.2367; 0.8885 0.6226 0.2211; 0.1423 0.5612 0.2169; 0.5626 0.5602 0.2145", "N": "0.2655 0.3292 0.7640; 0.7783 0.3625 0.7584; 0.5039 0.8418 0.7464; 0.0031 0.6510 0.7156; 0.2522 0.8768 0.6667; 0.2456 0.3752 0.6665; 0.7526 0.8771 0.6662; 0.7563 0.3766 0.6653; 0.0020 0.6271 0.6194; 0.5016 0.1254 0.6186; 0.0017 0.1234 0.6180; 0.5014 0.6249 0.6169; 0.2522 0.8753 0.5713; 0.2515 0.3752 0.5712; 0.7524 0.3754 0.5710; 0.7515 0.8752 0.5710; 0.0021 0.6253 0.5240; 0.5021 0.1255 0.5237; 0.0021 0.1251 0.5235; 0.5022 0.6253 0.5232; 0.2522 0.8753 0.4770; 0.7524 0.3751 0.4764; 0.2522 0.3754 0.4764; 0.7524 0.8753 0.4760; 0.5021 0.1251 0.4290; 0.5029 0.6254 0.4289; 0.0020 0.6252 0.4289; 0.0028 0.1252 0.4289; 0.2522 0.8747 0.3831; 0.7526 0.3733 0.3821; 0.2524 0.3753 0.3814; 0.7529 0.8770 0.3807; 0.5074 0.6265 0.3347; 0.5038 0.1271 0.3338; 0.9967 0.6250 0.3336; 0.0034 0.1267 0.3334; 0.7542 0.9009 0.2845; 0.2549 0.0916 0.2537; 0.5300 0.6122 0.2416; 0.0173 0.5794 0.2361", "Al": "0.2884 0.7527 0.7151; 0.7189 0.7548 0.7146; 0.2517 0.2470 0.7140; 0.7553 0.2499 0.7120; 0.0016 0.5066 0.6675; 0.5024 0.9987 0.6666; 0.0024 0.9966 0.6649; 0.5007 0.4908 0.6623; 0.2527 0.7513 0.6188; 0.2494 0.2495 0.6186; 0.7510 0.7510 0.6186; 0.7537 0.2495 0.6181; 0.0020 0.5011 0.5717; 0.5018 0.0009 0.5712; 0.0019 0.9996 0.5707; 0.5020 0.5002 0.5701; 0.2523 0.7503 0.5241; 0.2518 0.2504 0.5237; 0.7524 0.2503 0.5237; 0.7519 0.7505 0.5235; 0.0020 0.5005 0.4765; 0.5021 0.0004 0.4764; 0.0025 0.0003 0.4762; 0.5026 0.5001 0.4761; 0.2524 0.7502 0.4300; 0.7526 0.2495 0.4293; 0.2523 0.2508 0.4289; 0.7525 0.7511 0.4284; 0.5046 0.4993 0.3819; 0.0002 0.4994 0.3815; 0.5018 0.0008 0.3814; 0.0036 0.0012 0.3813; 0.2518 0.7407 0.3378; 0.7536 0.2465 0.3351; 0.2535 0.2486 0.3335; 0.7527 0.7564 0.3325; 0.5067 0.4998 0.2880; 0.0032 0.4968 0.2861; 0.4700 0.0047 0.2855; 0.0395 0.0025 0.2850", "O": "0.0009 0.1341 0.7067; 0.5047 0.1444 0.7058; 0.5050 0.6178 0.7029; 0.2562 0.8677 0.2972; 0.2562 0.3942 0.2942; 0.7523 0.3839 0.2933"}}, "run_times": ["a crystal's r²SCAN+rVV10 relaxation in VASP, with steps from PET-MAD, 2 runs (2 to 4 atoms): 86 to 162 s each on 8 vCPUs (AMD EPYC).", "a search of the faces with the learned potential PET-MAD, 5 runs (20 to 98 atoms): 178 to 1,057 s each on 16 vCPUs (AMD EPYC, Intel Xeon).", "a film's r²SCAN+rVV10 relaxation in VASP, with steps from PET-MAD (20 atoms): 209 s on 16 vCPUs (Intel Xeon).", "a film's r²SCAN+rVV10 relaxation in VASP, with steps from PET-MAD, 7 runs (98 atoms): 551 to 1,117 s each on 32 vCPUs (AMD EPYC, Intel Xeon).", "relaxations with the learned potential PET-MAD, 2 runs (98 atoms): 43 to 66 s each on 8 vCPUs (AMD EPYC, Intel Xeon).", "a film's single points in VASP, in r²SCAN+rVV10, r²SCAN, PBEsol and the LDA, with Bader's charges by critic2 (98 atoms): 1,185 s on 32 vCPUs (AMD EPYC).", "a film's one-shot HSE06 single point in VASP, after one in r²SCAN+rVV10 (98 atoms): 706 s on 32 vCPUs (Intel Xeon).", "a crystal's single points in VASP, in r²SCAN+rVV10, r²SCAN, PBEsol and the LDA, with Bader's charges by critic2, 4 runs (2 to 8 atoms): 71 to 229 s each on 8 vCPUs (AMD EPYC, Intel Xeon).", "a crystal's one-shot HSE06 single point in VASP, after one in r²SCAN+rVV10, 4 runs (2 to 8 atoms): 40 to 82 s each on 8 vCPUs (AMD EPYC).", "a film's single points in VASP, in r²SCAN+rVV10, r²SCAN, PBEsol and the LDA, with Bader's charges by critic2 (20 atoms): 257 s on 16 vCPUs (AMD EPYC).", "a film's one-shot HSE06 single point in VASP, after one in r²SCAN+rVV10 (20 atoms): 141 s on 16 vCPUs (AMD EPYC).", "a film's HSE06 single point in VASP, after one in r²SCAN+rVV10 (20 atoms): 406 s on 32 vCPUs (Intel Xeon).", "a crystal's HSE06 single point in VASP, after one in r²SCAN+rVV10 (2 atoms): 259 s on 16 vCPUs (Intel Xeon).", "a molecule's r²SCAN+rVV10 relaxation in VASP, and its single points in the other functionals (3 atoms): 457 s on 16 vCPUs (AMD EPYC)."]}